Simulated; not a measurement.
{"formula": "FeS2", "space_group": "Pnnm", "property": "point defect", "of": {"defect": "As on S's site"}, "method": {"name": "HSE06 supercell at one k-point, with the atoms held where r²SCAN left them after a search in PBEsol, and corrected for its size", "program": "VASP 6.6.1, with our DFT code for the band gap and the permittivities, our DFT code for the step to the valence-band top, and pydefect 0.10.1 for the correction", "known_error": "Only two deep acceptors' levels were checked, which were 0.06 and 0.13 eV deeper than measured. Any check of this hybrid's levels against measurement, here or in the notes, used r²SCAN's step from the supercell's highest filled level to the valence-band top. None was repeated with the hybrid's own step, which is used here. That step is calculated in our DFT code, and is taken to be the same in VASP."}, "notes": ["Charges from +1 to −1 were calculated, in a supercell of 60 atoms whose images lie 9.7 Å apart. There, at one mean-value k-point, away from Γ, VASP relaxed eight defect structures with PBEsol, and then, with r²SCAN, the best at each charge that the defect held. A relaxation stops, often at its first step in the second functional, once it is predicted to gain under 4 meV more in the first or 8 meV in the second, and that gain is counted. One that runs out of steps may have up to 50 meV left. The size correction (after Kumagai and Oba) uses a static permittivity of 16 to 20 by axis.", "Only the nearest neighbours are listed, so longer bonds may be left out.", "HSE06 may make the gap of a non-magnetic compound of Fe far too wide, as it does pyrite's by over 1 eV, so levels may lie nearer one edge or both than is given.", "The remaining notes are on the crystal's structure and ground state.", "The gap in r²SCAN is typically 20 to 30% too narrow, by our tests."], "caution": "Some of these results are doubtful; see the notes after them.", "values": {"host_band_gap_eV": 2.24, "stable_charges": [0, -1], "transition_levels": [{"charges": "0/-1", "above_valence_band_eV": 0.99, "below_conduction_band_eV": 1.25}]}, "structure": {"cell": {"a": 4.431, "b": 5.401, "c": 3.379}, "sites": [["Fe", "2a", 0, 0, 0], ["S", "4g", 0.201, 0.3778, 0]], "relaxed_in": "r²SCAN", "starting_structure": "a measured one from the Crystallography Open Database"}, "ground_state": {"method": "r²SCAN", "program": "our DFT code", "energy_above_hull_meV_per_atom": 0, "magnetic_order": "none"}, "notes_on_the_results": {"notes": ["VASP then ran HSE06 on three of the defect's structures and on the perfect cell, with the atoms held. Those are the states that were stable in r²SCAN or might become so, and the hybrid hasn't tested any other charge. The valence-band top is the perfect cell's highest level, moved by HSE06's own step from its k-point to the true top, and the gap of 2.2 eV is HSE06's by our DFT code. The step from the perfect cell's highest filled level to the valence-band top is 0.39 eV, by two HSE06 runs in our DFT code on r²SCAN's structures: the perfect supercell at its one k-point, and the crystal's own cell on a k-mesh. Having only one k-point shifts that level, usually downwards through the exact exchange, and counting the step from it cancels that error.", "As the Fermi level rises through the gap, the defect's charge goes from 0 to −1. (0/−1) lies 0.99 eV above the valence-band top and 1.25 eV below the conduction-band bottom. No positive state was found to be stable in the gap (though the crossing (+1/0) lies only 0.01 eV inside the valence band).", "Counting from the valence-band top, the study from r²SCAN's energies, in the same gap, has (0/−1) shallow, about 0.034 eV from the valence-band top by a hydrogen-like model. Not all of that study's levels are settled.", "At a charge of −1, it has 1 S at 2.27 Å and 3 Fe at 2.30 Å, where S had 1 S at 2.22 Å and 3 Fe at 2.24 Å. At a charge of 0, with one unpaired electron and 78% of the atoms' spin on one Fe, it has 1 S at 2.23 Å and 3 Fe at 2.31 to 2.36 Å, where S had 1 S at 2.22 Å and 3 Fe at 2.24 Å.", "At a charge of +1, HSE06 leaves a force of 1.0 eV/Å, net of any in the perfect cell, on an atom of a localised state that misses being stable by 0.01 eV, so that state might gain up to some tenths of an eV by relaxing."]}, "run_times": {"this_property": ["Our DFT code, r²SCAN single point (6 atoms, 120 k-points): 3 s on 4 vCPUs (Intel Xeon 6975P-C).", "Our DFT code, HSE06 single point with band energies (6 atoms, 250 k-points, bands at 10 k-points): 1.9 min on 16 vCPUs (Intel Xeon).", "Our DFT code, r²SCAN single point with band energies (6 atoms, 324 k-points, bands at 4 k-points): 12 s on 4 vCPUs (AMD EPYC 7R43).", "Our DFT code, r²SCAN DFPT Γ-point phonons, permittivity and Born charges with their ground state (6 atoms, 200 k-points, further k-points of its own for the field's response): 47 s on 4 vCPUs (Intel Xeon Platinum 8275CL).", "pydefect, finite-size charge corrections, 10 runs: 2 to 3 s each on 4 vCPUs, summing to 21 s.", "Our DFT code, HSE06 single point of the perfect supercell for the step to the valence-band top (60 atoms, 1 k-point): 30 s on 16 vCPUs (Intel Xeon).", "Our DFT code, HSE06 single point with band edges for the step to the valence-band top (6 atoms, 240 k-points): 13 s on 16 vCPUs (Intel Xeon).", "Its runs, timed or not, include those on the perfect crystal, and the semilocal search for the defect's structures."]}}